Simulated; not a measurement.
{"formula": "Ag3TcBr2Cl6", "space_group": "C2/m", "property": "magnetic ground state among collinear orders", "method": {"name": "r²SCAN+rVV10", "program": "dft", "known_error": "On oxides and halides that come out as metals without a U in our tests, it told rightly whether a magnet has a net moment or is an antiferromagnet in 25 of 44, and gave moments to 32 of 38 that have no magnetic order. Its competing phases and elements may have used any of our builds. Put on one zero, their energies agreed within 0.13 meV per atom in nine of ten, but about one magnetic run in fifty ended in another state."}, "notes": ["The moments are spins alone, and a site's is that within a sphere whose radius is about 0.4 of its atom's shortest bond. That holds only a third to three quarters of a 4d or 5d ion's spin.", "A label such as Ag1 counts that element's sites, in the structure's order.", "The polarisation is averaged over about 0.1 eV.", "Without a U, r²SCAN+rVV10 can turn an insulating oxide or halide with moments into a metal.", "r²SCAN+rVV10 can give a metal moments that are too large, or that the real one lacks, and can choose the wrong order."], "caution": "Some of these results are doubtful; see the notes after them.", "values": {"magnetic_order": "ferromagnetic", "kind_of_order_is_decided_in_this_method": false, "net_moment_μB_per_formula_unit": 2.0, "magnetisation_T": 0.081, "site_moments_μB": {"Ag1": -0.07, "Ag2": -0.11, "Tc": 1.86, "Br": -0.09}, "spin_polarisation_at_fermi_level_percent": 94, "list_of_orders": [{"order": "parallel spins", "energy_meV_per_magnetic_atom": 0}, {"order": "spins opposed in all of the Tc–Tc pairs at 5.74 Å, none at 7.26 Å and none at 7.80 Å", "energy_meV_per_magnetic_atom": 3.3}, {"order": "spins opposed in all of the Tc–Tc pairs at 5.74 Å, half at 7.26 Å and 1/4 at 7.80 Å", "energy_meV_per_magnetic_atom": 18.2}, {"order": "spins opposed in all of the Tc–Tc pairs at 5.74 Å, all at 7.26 Å and half at 7.80 Å", "energy_meV_per_magnetic_atom": 37}]}, "structure": {"cell": {"a": 13.814, "b": 7.263, "c": 5.738, "beta": 92.5}, "sites": [["Ag", "2a", 0, 0, 0], ["Ag", "4f", 0.25, 0.25, 0.5], ["Tc", "2d", 0, 0.5, 0.5], ["Br", "4i", 0.1795, 0, 0.21], ["Cl", "4i", 0.3683, 0, 0.7447], ["Cl", "8j", 0.0775, 0.2682, 0.7284]], "relaxed_in": "r²SCAN+rVV10", "starting_structure": "a calculated one from the Alexandria database"}, "ground_state": {"method": "r²SCAN+rVV10", "program": "dft", "energy_above_hull_meV_per_atom": 12}, "notes_on_the_results": {"notes": ["By their coarse meshes of k-points, the list's energies can be several meV off.", "The magnetic order is undecided, since the lowest states are too close to rank with confidence. One of them has opposed spins and no net moment, and the values are for another.", "This is the lowest state found from 14 collinear starts. The list's distances and energies, per Tc, are from rougher runs with fewer k-points, on the structure relaxed from parallel spins. With the full k-points, and relaxed only where that promised a gain, the best other state lies 3.5 meV per Tc higher. The list leaves out further states, from +49 up.", "The ground state's Fermi level lies about 0.5 eV below a gap of about 0.4 eV, with 1 hole between them for every 12 atoms. The minority spin has a gap of 0.95 eV, with the Fermi level within 0.05 eV of its lower edge."]}}